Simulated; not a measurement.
{"formula": "SrNi2Ti2O7", "space_group": "Fmm2", "property": "electric field gradients and quadrupole couplings", "method": {"name": "r²SCAN+U (U = 2.4 eV on Ni and 1.4 eV on Ti)", "program": "our DFT code", "known_error": "In our tests on 74 crystals, none a known magnet or with a U, 83 quadrupole couplings lay typically 10% from the measured ones, but small ones can be far off, and in four salts with nearly degenerate d orbitals Fe's Mössbauer splittings were mostly 1.6 to 3 times too large."}, "notes": ["The gradients are for atoms at rest. Vzz is the tensor's principal value of largest size. A coupling is the size of eQVzz/h, for the isotope's tabulated quadrupole moment Q (Stone, IAEA, INDC(NDS)-0833, 2021). A site's number counts its element's sites in the structure's order.", "The gradient at Ni is less sure than the known error says. In our repeats of gradients over 0.3 × 10²¹ V/m² that passed our other checks, our DFT code's and VASP's sizes differed by over a quarter at 17 of 48 sites of Ni and 12 of 44 of Ir, against 4% of all others.", "The gradients are those of the magnetic state, whose order, uneven filling of the orbitals or slight distortion can give a site a gradient or an asymmetry that the structure's symmetry forbids. Where it makes a site's atoms differ, the largest is given. An NQR line leaves out the hyperfine field of that order, which would split it.", "The remaining notes are on the crystal's structure and ground state.", "In our tests on oxides of divalent Mn or Ni, the gap in r²SCAN with a U was mostly too narrow, by up to 1.8 eV.", "r²SCAN+U can choose the wrong magnetic order, or give one to a crystal that really has none."], "values": {"sites": {"Sr": {"Vzz_1e21_V_per_m2": -2.53, "asymmetry": 0.26, "isotope": "87Sr", "quadrupole_coupling_size_MHz": 18.7, "highest_NQR_line_MHz": 3.09}, "Ni": {"Vzz_1e21_V_per_m2": 3.06, "asymmetry": 0.01, "isotope": "61Ni", "quadrupole_coupling_size_MHz": 12.0, "highest_NQR_line_MHz": 5.99}, "Ti": {"Vzz_1e21_V_per_m2": -3.25, "asymmetry": 0.51, "Vzz_axis": "along b (towards a neighbouring O)", "isotope": "49Ti", "quadrupole_coupling_size_MHz": 19.4, "highest_NQR_line_MHz": 4.04}, "O1": {"Vzz_1e21_V_per_m2": 1.42, "asymmetry": 0.33, "isotope": "17O", "quadrupole_coupling_size_MHz": 0.88, "highest_NQR_line_MHz": 0.259}, "O2": {"Vzz_1e21_V_per_m2": -4.15, "asymmetry": 0.14, "isotope": "17O", "quadrupole_coupling_size_MHz": 2.57, "highest_NQR_line_MHz": 0.768}, "O3": {"Vzz_1e21_V_per_m2": -3.66, "asymmetry": 0.25, "isotope": "17O", "quadrupole_coupling_size_MHz": 2.26, "highest_NQR_line_MHz": 0.671}}}, "structure": {"cell": {"a": 5.697, "b": 16.204, "c": 5.732}, "sites": [["Sr", "4a", 0, 0, 0], ["Ni", "8b", 0.25, 0.25, 0.2183], ["Ti", "8c", 0, 0.1161, 0.5056], ["O", "4a", 0, 0, 0.4599], ["O", "8c", 0, 0.237, 0.466], ["O", "16e", 0.2455, 0.1174, 0.7187]], "relaxed_in": "r²SCAN+U (U = 2.4 eV on Ni and 1.4 eV on Ti)", "starting_structure": "a calculated one from the Alexandria database"}, "ground_state": {"method": "r²SCAN+U", "program": "our DFT code", "energy_above_hull_meV_per_atom": 45, "magnetic_order": "antiferromagnetic"}, "notes_on_the_results": {"notes": ["The remaining notes are on the crystal's structure and ground state.", "The crystal's relaxation began in space group Imm2 with 12 atoms in the primitive cell, and didn't keep that symmetry."]}, "run_times": {"this_property": ["Our DFT code, r²SCAN+U single point with electric field gradients (24 atoms, 160 k-points, spin-polarised): 68 s on 16 vCPUs (AMD EPYC)."]}}